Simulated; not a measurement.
{"formula": "CaB3O3(OH)5·4H2O", "space_group": "P2_1/c", "property": "relaxed structure and ground state", "method": {"name": "r²SCAN0", "program": "dft", "in_general": "The crystal is relaxed with density functional theory in a plane-wave PAW code, using r²SCAN0, a hybrid of r²SCAN with a quarter of exact exchange, with spin. DFT starts from a learned potential's guess (PET-MAD or PET-OMat) where that lies near the starting structure, and from the starting structure too where the guess goes far. A few collinear magnetic orders are tried wherever a moment survives, and the relaxation keeps the starting symmetry unless such an order lowers it. All this is at 0 K, for perfectly ordered crystals, without zero-point energy, spin–orbit coupling, a Hubbard U or long-range dispersion forces. Here r²SCAN relaxes each crystal first and searches its magnetic orders. r²SCAN0 then relaxes it again on a coarser k-mesh, and its energy is corrected to the usual mesh by the change that r²SCAN shows between the two. In HSE06, where we tested it, that leaves an error of about 2 meV per atom in an insulator, and up to 20 in a metal. Where both functionals give a crystal no moments and a gap of over 0.15 eV, and r²SCAN shows that the coarser mesh displaces its structure, that is corrected in the same way."}, "structure": {"cell": {"a": 8.315, "b": 12.025, "c": 10.536, "beta": 114.04}, "sites": [["Ca", "4e", 0.1546, 0.1316, 0.0331], ["H", "4e", 0.0176, 0.705, 0.7833], ["H", "4e", 0.1877, 0.7404, 0.0163], ["H", "4e", 0.2224, -0.0292, 0.449], ["H", "4e", 0.1724, 0.1196, 0.5891], ["H", "4e", 0.2982, 0.0905, 0.3221], ["H", "4e", 0.331, 0.5981, 0.6394], ["H", "4e", 0.3347, 0.6111, 0.8303], ["H", "4e", 0.3552, 0.1634, 0.6022], ["H", "4e", 0.389, 0.0969, 0.8928], ["H", "4e", 0.3524, 0.736, 0.8086], ["H", "4e", 0.3509, 0.2158, 0.3342], ["H", "4e", 0.4266, 0.6195, 0.1691], ["H", "4e", 0.4883, 0.6458, 0.4709], ["B", "4e", 0.0167, 0.5365, 0.7578], ["B", "4e", 0.1765, 0.6026, 0.4299], ["B", "4e", 0.2218, 0.5695, 0.2129], ["O", "4e", -0.0135, 0.6513, 0.7095], ["O", "4e", 0.0255, 0.5307, 0.3658], ["O", "4e", 0.0947, 0.0081, 0.6686], ["O", "4e", 0.1055, 0.7087, 0.4526], ["O", "4e", 0.202, 0.519, 0.853], ["O", "4e", 0.2297, 0.1777, 0.5593], ["O", "4e", 0.2719, 0.6209, 0.3384], ["O", "4e", 0.3045, 0.5944, 0.1268], ["O", "4e", 0.2969, 0.5508, 0.5586], ["O", "4e", 0.3492, 0.1486, 0.2833], ["O", "4e", 0.396, 0.1567, 0.9548], ["O", "4e", 0.4068, 0.6656, 0.8068]], "relaxed_in": "r²SCAN0", "starting_structure": "one from the Crystallography Open Database (Clark, Acta Crystallographica, 1959, doi:10.1107/S0365110X59000457), to which we added H by geometry", "before_relaxation": {"space_group": "P2_1/c", "cell": {"a": 8.405, "b": 12.06, "c": 10.63, "beta": 114}, "sites": [["Ca", "4e", 0.16, 0.129, 0.022], ["H", "4e", 0.0565, 0.7186, 0.7778], ["H", "4e", 0.154, 0.7328, 0.0218], ["H", "4e", 0.2016, 0.0012, 0.4505], ["H", "4e", 0.2063, 0.1214, 0.6147], ["H", "4e", 0.2621, 0.113, 0.2819], ["H", "4e", 0.3215, 0.5918, 0.6401], ["H", "4e", 0.3351, 0.6268, 0.8426], ["H", "4e", 0.3404, 0.1774, 0.5594], ["H", "4e", 0.3449, 0.0835, 0.882], ["H", "4e", 0.3817, 0.7485, 0.8033], ["H", "4e", 0.3879, 0.2204, 0.3163], ["H", "4e", 0.4121, 0.5927, 0.134], ["H", "4e", 0.4874, 0.6446, 0.5036], ["B", "4e", 0.024, 0.533, 0.768], ["B", "4e", 0.165, 0.608, 0.427], ["B", "4e", 0.211, 0.578, 0.206], ["O", "4e", 0.01, 0.652, 0.72], ["O", "4e", 0.018, 0.532, 0.361], ["O", "4e", 0.081, 0.01, 0.664], ["O", "4e", 0.088, 0.708, 0.457], ["O", "4e", 0.213, 0.514, 0.863], ["O", "4e", 0.216, 0.166, 0.54], ["O", "4e", 0.248, 0.631, 0.326], ["O", "4e", 0.29, 0.601, 0.123], ["O", "4e", 0.296, 0.56, 0.548], ["O", "4e", 0.356, 0.15, 0.264], ["O", "4e", 0.385, 0.149, 0.943], ["O", "4e", 0.414, 0.669, 0.812]]}}, "values": {"volume_Å3_per_atom": 8.29, "density_g_per_cm3": 1.92, "formation_energy_eV_per_atom": -1.672, "band_gap_eV": 8.0, "least_direct_gap_eV": 8.0, "magnetic_order": "none"}, "notes_on_the_results": {"notes": ["Relaxed CaB₃O₃(OH)₅·4H₂O: space group P2_1/c, 116 atoms in the primitive cell, 8.29 Å³ per atom, 1.92 g/cm³", "Neighbours: Ca has 8 O at 2.35 to 2.56 Å. H1, H3, H4, H6, H8, H10, H11, H12 and H13 have 1 O at 0.96 to 0.98 Å, and face 1 O at 1.76 to 1.93 Å (O–H···O 159 to 177°). H2 has 1 O at 0.96 Å, and faces 1 O at 2.11 Å (O–H···O 163°). H5 and H7 have 1 O at 0.99 Å, and face 1 O at 1.64 to 1.65 Å (O–H···O 167 to 174°). H9 has 1 O at 0.96 Å, and faces 1 O at 2.77 Å (O–H···O 140°, beyond van der Waals contact). B1 and B2 have 4 O at 1.45 to 1.49 Å. B3 has 3 O (1 at 1.34, 1 at 1.36 and 1 at 1.38 Å). O1, O4 and O9 have 1 H at 0.96 to 0.97 Å, 1 B at 1.46 to 1.47 Å and 1 Ca at 2.35 to 2.45 Å. O2 has 2 B at 1.45 Å (127° apart) and 2 Ca at 2.48 and 2.56 Å. O3 and O7 have 2 B at 1.34 to 1.49 Å (122 to 124° apart). O5 and O8 have 1 H at 0.96 to 0.98 Å and 1 B at 1.38 to 1.47 Å. O6, O10 and O11 have 2 H at 0.96 to 0.99 Å (102 to 107° apart) and 1 Ca at 2.36 to 2.48 Å. O12 has 2 H at 0.96 and 0.99 Å (104° apart). The shortest Ca–Ca distance is 3.96 Å.", "The strongest bonds, judged by their lengths, form separate Ca₂H₂₂B₆O₂₂ and H₂O groups, and the shortest contact between those is H–O at 1.65 Å. Between atoms other than H it is O–O at 2.63 Å.", "DFT ends in this structure from the starting structure.", "Formation energy: −1.672 eV per atom, from fcc Ca (space group Fm-3m), H₂ molecules, α-rhombohedral B (space group R-3m) and O₂ molecules.", "Magnetism: no moments.", "r²SCAN had relaxed the crystal to 8.32 Å³ per atom.", "Band gap (r²SCAN0): 8.00 eV, direct, at Γ. The valence bands are as high at a point near k = (0.2, 0, −0.25), to within 0.01 eV. On this structure r²SCAN's gap is 5.67 eV, and direct. Here k is in the reciprocal axes of the conventional cell."]}, "run_times": {"this_calculation": ["The learned potential PET-MAD, first guess at the structure, which DFT may not use (116 atoms): 77 s on 4 vCPUs (AMD EPYC).", "r²SCAN single point, 6 runs (116 atoms): from 7 s (4 k-points) to 42 s (48 k-points) on 16 vCPUs, summing to 2.4 min.", "r²SCAN relaxation, 5 runs (116 atoms): from 26 s to 51 s (both of those: 48 k-points, 2 steps) on 16 vCPUs, summing to 3.2 min.", "r²SCAN0 relaxation, 2 runs (116 atoms, 4 k-points): 1.8 min (9 steps) and 2.4 min (7 steps) on 32 vCPUs (Intel Xeon).", "r²SCAN single point with band energies, 2 runs (116 atoms, 12 k-points): 31 s (bands at 20 k-points) and 42 s (bands at 56 k-points) on 16 vCPUs (AMD EPYC).", "r²SCAN0 single point with band energies (116 atoms, 6 k-points, bands at 2 k-points): 93 s on 32 vCPUs (Intel Xeon).", "Together these used 5.0 vCPU-hours."]}}